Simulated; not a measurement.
{"formula": "NaPbInCl6", "space_group": "P-31c", "property": "band gap", "method": {"name": "HSE06, without phonons or spin–orbit coupling, but for the values that name the coupling", "program": "dft", "known_error": "In our tests on ten halides of Tl or Pb, HSE06 without spin–orbit coupling missed the measured gap by 0.3 eV on average, either way."}, "notes": ["HSE06's band edges were sought on its k-mesh, at points where the ground state's bands lie at or near their edges, and where its own levels pointed to a narrower gap. So a place that symmetry doesn't fix is usually taken from those bands, and is only rough.", "The change that spin–orbit coupling makes to the gap is from HSE06 made self-consistent with it.", "In our tests on five halides of Tl or Pb, HSE06's gap with the coupling was 0.4 to 1.0 eV narrower than the measured one.", "Coordinates of k are in the reciprocal axes of the conventional cell."], "structure": {"cell": {"a": 6.798, "c": 12.127}, "sites": [["Na", "2c", "1/3", "2/3", 0.25], ["Pb", "2b", 0, 0, 0], ["In", "2d", "2/3", "1/3", 0.25], ["Cl", "12i", 0.0232, 0.3678, 0.6302]], "relaxed_in": "r²SCAN+rVV10", "starting_structure": "a calculated one from the Alexandria database"}, "values": {"band_gap_eV": 4.06, "gap_type": "indirect", "valence_top_at": "near k = (0.33, 0.33, 0.37)", "conduction_bottom_at": "M", "least_direct_gap_eV": 4.26, "least_direct_gap_at": "near k = (0.33, 0.33, 0.37)", "band_gap_with_spin_orbit_eV": 3.79, "gap_type_with_spin_orbit": "direct, or nearly so", "least_direct_gap_with_spin_orbit_eV": 3.79}, "ground_state": {"method": "r²SCAN+rVV10", "program": "dft", "energy_above_hull_meV_per_atom": 27, "band_gap_eV": 3.45, "band_gap_with_spin_orbit_eV": 3.2, "magnetic_order": "none"}, "run_times": {"this_property": ["HSE06 single point with band energies, 2 runs (18 atoms, 12 k-points): 27 s (bands at 2 k-points) and 32 s (bands at 4 k-points) on 16 vCPUs (Intel Xeon).", "HSE06+SOC single point with band energies (18 atoms, 12 k-points, bands at 2 k-points): 2.9 min on 32 vCPUs (Intel Xeon).", "Together these used 1.8 vCPU-hours."]}}